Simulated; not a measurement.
{"formula": "Ba2SnGe", "space_group": "P2_1/m", "property": "Bader charges", "method": {"name": "r²SCAN, with Bader's analysis of the density", "program": "our DFT code", "known_error": "In our tests on over 100 crystals, our DFT code's and VASP's mean charges of an element differed by 0.01 e in the median, and by about 0.3 e at most, in perchlorates, where our DFT code's match a calculation with all the electrons."}, "notes": ["A Bader charge is not an oxidation state: in a salt it's usually smaller, and in an alloy it also counts how the atoms share the space.", "Our own script averages the atoms' charges, and gives any maximum of the density on a bond between two like atoms of a non-metal or metalloid to those atoms.", "Electrons between the atoms, as in an electride, count as an atom's unless the density has a maximum there.", "The values leave out spin–orbit coupling."], "values": {"mean_charges_e": {"Ba": 1.16, "Sn": -1.05, "Ge": -1.28}, "mean_basin_volumes_Å3": {"Ba": 32.2, "Sn": 43.2, "Ge": 38.6}}, "structure": {"cell": {"a": 6.718, "b": 4.509, "c": 9.999, "beta": 105.08}, "sites": [["Ba", "2e", 0.1953, 0.25, 0.427], ["Ba", "2e", 0.7124, 0.25, 0.937], ["Sn", "2e", 0.6455, 0.25, 0.2833], ["Ge", "2e", 0.1485, 0.25, 0.7858]], "relaxed_in": "r²SCAN", "starting_structure": "a calculated one from the Alexandria database"}, "ground_state": {"method": "r²SCAN", "program": "our DFT code", "energy_above_hull_meV_per_atom": 14, "magnetic_order": "none"}, "run_times": {"this_property": ["Our DFT code, r²SCAN single point with Bader charges (8 atoms, 288 k-points): 14 s on 16 vCPUs (AMD EPYC)."]}}